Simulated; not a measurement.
{"formula": "Bi2Mo2O9", "space_group": "P2_1/c", "property": "a calculation that gave no result", "of": "relaxed structure and ground state", "method": {"name": "optB86b-vdW", "program": "VASP 6.6.1", "in_general": "The crystal is relaxed with density functional theory in VASP, a plane-wave PAW code, using optB86b-vdW, a nonlocal van der Waals functional, with spin. DFT starts from a learned potential's guess (PET-MAD or PET-OMat) where that lies near the starting structure, and from the starting structure too where the guess goes far. A few collinear magnetic orders are tried wherever a moment survives, and the relaxation keeps the starting symmetry unless such an order lowers it. All this is at 0 K, for perfectly ordered crystals, without zero-point energy, spin–orbit coupling or a Hubbard U. VASP gives the energies, forces and stresses, and our own optimiser moves the atoms and the cell, with the stress corrected for the finite cutoff."}, "notes": ["Its times may leave out other runs that it had begun."], "structure": {"relaxed_in": null, "starting_structure": "a measured one from the Crystallography Open Database", "before_relaxation": {"space_group": "P2_1/c", "cell": {"a": 11.899, "b": 10.813, "c": 16.86, "beta": 134.76}, "sites": [["Bi", "4e", 0.0027, 0.1232, 0.2441], ["Bi", "4e", 0.3408, 0.6228, 0.253], ["Bi", "4e", 0.345, 0.6229, 0.6033], ["Bi", "4e", 0.3566, 0.1209, 0.6002], ["Mo", "4e", 0.0053, 0.625, 0.9216], ["Mo", "4e", 0.0079, 0.6272, 0.5893], ["Mo", "4e", 0.3301, 0.623, 0.9173], ["Mo", "4e", 0.3365, 0.1321, 0.9209], ["O", "4e", 0.075, 0.241, 0.674], ["O", "4e", 0.079, 0.505, 0.899], ["O", "4e", 0.091, 0.006, 0.907], ["O", "4e", 0.098, 0.74, 0.694], ["O", "4e", 0.137, 0.2, 0.038], ["O", "4e", 0.143, 0.056, 0.595], ["O", "4e", 0.158, 0.563, 0.605], ["O", "4e", 0.168, 0.687, 0.056], ["O", "4e", 0.211, 0.512, 0.808], ["O", "4e", 0.214, 0.249, 0.899], ["O", "4e", 0.22, 0.743, 0.909], ["O", "4e", 0.227, 0.011, 0.823], ["O", "4e", 0.432, 0.546, 0.044], ["O", "4e", 0.436, 0.066, 0.053], ["O", "4e", 0.449, 0.692, 0.903], ["O", "4e", 0.453, 0.187, 0.903], ["O", "4e", 0.467, 0.739, 0.752], ["O", "4e", 0.472, 0.007, 0.745]]}}, "notes_on_the_results": {"notes": ["It was stopped before it finished."]}, "run_times": {"this_calculation": ["The learned potential PET-MAD, first guess at the structure, which DFT may not use (104 atoms): 50 s on 4 vCPUs (AMD EPYC).", "VASP, optB86b-vdW single point, 2 runs (104 atoms): 54 min (4 k-points, spin-polarised, light settings) and 2.0 h (3×3×3 k-mesh) on 32 vCPUs.", "The learned potential PET-OMat, finite-difference Hessian to precondition DFT's relaxation (104 atoms): 74 s on 4 vCPUs (AMD EPYC).", "VASP, optB86b-vdW relaxation (104 atoms, 4 k-points, 4 steps): 2.3 h on 32 vCPUs (Intel Xeon).", "VASP, optB86b-vdW single point with band energies, unfinished, 2 runs (104 atoms): 10 h (8 k-points) and 10 h (3×3×3 k-mesh) on 32 vCPUs (Intel Xeon).", "Together these used 808 vCPU-hours."]}}